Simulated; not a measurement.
{"material": "amorphous Ge₂₂Se₇₈", "nominal_atomic_percent": {"Ge": 22.0, "Se": 78.0}, "how_its_cells_were_made": "A learned potential (a NEP) cooled 6 melts of about 100 atoms (starting temperature 1200 K) at 0.7 K/ps, under 0.3 GPa, and another, PET-MAD, annealed them. VASP, in r²SCAN+rVV10 without spin, then relaxed each glass's atoms and volume at 0 K. The melts were cooled under a load, which was chosen to bring six trial glasses near their measured densities. So fast a quench leaves more disorder than a real glass has, and the composition may really crystallise or unmix.", "cell": "Number 3 of 5. One cell's values scatter about the glass's.", "atoms_in_the_cell": {"Ge": 22, "Se": 78}, "structure": {"method": "A learned potential's quench, last relaxed in r²SCAN+rVV10 by our DFT code.", "cubic_cell_side_angstrom": 14.593, "positions_angstrom": {"Ge": [[10.51, 6.16, 4.31], [12.9, 13.25, 5.15], [4.17, 6.76, 13.84], [11.66, 2.6, 11.21], [10.69, 3.88, 1.54], [8.84, 1.38, 9.5], [10.27, 10.24, 13.22], [0.1, 0.67, 11.77], [11.09, 11.11, 6.5], [6.65, 13.74, 3.37], [7.16, 5.96, 5.23], [8.32, 6.57, 1.48], [0.79, 11.34, 11.55], [12.4, 1.03, 2.38], [2.5, 1.65, 9.6], [7.49, 12.3, 12.74], [14.57, 8.74, 8.99], [3.02, 2.17, 6.3], [2.7, 10.1, 3.76], [8.73, 12.48, 0.87], [6.82, 13.7, 9.54], [6.16, 2.49, 4.52]], "Se": [[1.82, 9.79, 10.09], [12.96, 13.5, 1.4], [6.42, 5.36, 9.49], [1.84, 6.55, 14.34], [2.03, 0.79, 13.17], [6.66, 0.35, 5.42], [6.59, 5.81, 2.93], [10.49, 1.58, 1.11], [0.69, 2.23, 5.84], [5.22, 4.62, 13.92], [12.41, 12.84, 7.45], [0.33, 10.28, 3.37], [7.72, 10.63, 7.88], [6.53, 1.43, 9.02], [0.42, 6.43, 9.51], [3.85, 14.57, 6.74], [7.33, 3.75, 6.13], [6.65, 6.55, 11.47], [12.67, 5.03, 6.84], [3.91, 3.23, 4.4], [1.74, 4.21, 13.91], [11.96, 11.79, 12.52], [12.88, 4.5, 0.96], [12.56, 4.62, 12.06], [9.09, 4.81, 0.08], [7.37, 8.11, 14.49], [10.09, 2.47, 7.84], [0.36, 2.44, 10.23], [5.73, 13.32, 11.62], [9.16, 6.89, 6.11], [1.2, 6.87, 3.74], [12.44, 9.66, 9.7], [5.49, 0.48, 1.78], [10.67, 7.9, 13.4], [0.02, 9.01, 6.63], [3.55, 3.64, 0.68], [1.28, 11.75, 0.52], [10.08, 3.88, 3.83], [12.62, 1.05, 12.81], [14.48, 13.25, 10.44], [11.84, 0.71, 4.68], [9.28, 13.7, 13.47], [0.3, 5.25, 7.46], [8.41, 10.36, 11.74], [4.53, 7.61, 11.66], [11.92, 6.24, 10.49], [2.53, 11.71, 13.15], [1.02, 11.12, 6.75], [8.97, 13.5, 2.96], [5.94, 12.12, 7.97], [13.62, 10.07, 12.52], [3.87, 11.63, 2.36], [3.44, 3.38, 8.3], [12.74, 6.56, 4.97], [14.55, 8.21, 2.29], [6.55, 7.43, 8.25], [5.18, 8.36, 0.73], [8.81, 11.35, 5.91], [3.21, 10.64, 6.04], [6.77, 2.41, 2.21], [0.69, 13.34, 4.79], [9.19, 13.61, 9.67], [9.89, 7.01, 11.36], [10.19, 7.62, 2.49], [5.37, 7.14, 6.28], [13.97, 2.85, 2.29], [10.15, 10.61, 0.98], [0.98, 0.92, 3.9], [12.18, 2.07, 8.9], [3.7, 1.64, 11.63], [0.62, 14.06, 0.87], [11.13, 9.12, 7.81], [9.33, 2.54, 11.52], [11.87, 11.3, 4.24], [5.91, 11.49, 3.62], [6.56, 11.76, 0.26], [2.19, 14.19, 8.4], [3.29, 7.82, 3.19]]}}, "density": {"method": "The volume that VASP's r²SCAN+rVV10 gave after the learned potential's quench.", "known_error": "It was about 4% under the measured density in 32 chalcogenide glasses and films.", "g_per_cm3": 4.15}, "thermal_conductivity": {"method": "Calculated by the harmonic theory of Allen and Feldman, in r²SCAN+rVV10 without spin, by our plane-wave PAW DFT code. That relaxed the cell's atoms again at its volume, to 0.003 eV/Å, and found its force constants by perturbation theory, at 300 eV and Γ. They were interpolated to 4×4×4 wavevectors, with the long-ranged forces of the Born charges. A mode's diffusivity sums its couplings to the others by the heat flux, and we gave that sum's delta function a Gaussian's standard deviation of 0.39 meV, which is four spacings of the lower half of the modes. The modes have Bose–Einstein statistics, and the structure is frozen at every temperature. Anharmonicity, the long free paths of sound waves, any electrons' heat and a film's interfaces are left out.", "known_error": "It usually reads low, and it failed its check on changes. For about 35 chalcogenide glasses and films at room temperature, it gave a median of about 0.75 of the measured value, and 0.6 to 1.15 for eight in ten. Most bulk selenides read about 0.7, as did Ge₂Sb₂Te₅, the best-measured film, while one laboratory's films and two Te-rich glasses mostly read high. It followed the changes among bulk Ge–Ga–Se glasses, but among like tellurides it did worse than assuming none. Other temperatures are unchecked, and many such glasses soften or crystallise below 600 K.", "at_300_k_w_per_m_k": 0.123, "along_x_y_and_z_at_300_k_w_per_m_k": [0.116, 0.117, 0.137], "by_temperature_w_per_m_k": {"100 K": 0.11, "150 K": 0.117, "200 K": 0.121, "250 K": 0.122, "300 K": 0.123, "400 K": 0.125, "500 K": 0.125, "600 K": 0.125}}, "dielectric_response": {"method": "Perturbation theory in r²SCAN+rVV10 by our DFT code, on one shifted k-point, with the ions' part from the harmonic modes at Γ. One soft mode can dominate that part in a cell.", "known_error": "These weren't checked against measurements, and defect levels in a quenched cell's gap can inflate them. In 99 chalcogenide cells the electronic constant was a median 6% above that of a method in VASP, and the static one 9%.", "electronic_dielectric_constant": 6.29, "static_dielectric_constant": 8.04, "mean_born_charges_e": {"Ge": 2.33, "Se": -0.66}}, "notes_on_the_results": {"remarks": ["One melt gave no relaxation. The relaxation stalled."]}, "run_times": ["r²SCAN+rVV10 relaxation, perturbation theory with a field and Allen–Feldman sums in our DFT code (100 atoms): 1,362 s on 16 vCPUs (AMD EPYC)."]}